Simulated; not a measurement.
{"formula": "Ba2HoInSe5", "space_group": "Cmc2_1", "property": "band gap under pressure", "method": {"name": "r²SCAN+rVV10, from cells of slightly less and more volume with the shape and atoms relaxed, at 0 K", "program": "our DFT code", "known_error": "In our tests of r²SCAN on nine mostly stiff crystals without moments, the gap's dE/d ln V was on average 1.0 eV from the measured one and its dE/dP 7 meV per GPa, though a soft crystal's error per GPa can be many times that; none of those tests used our PAW files with 4f in the core."}, "notes": ["With 4f held in the core, the band edges are those of the other electrons, and the real crystal may have a 4f level between them.", "The remaining notes are on the crystal's structure and ground state.", "Ho is calculated as trivalent, with its 4f electrons held in the core, so their moment and levels are left out. Its PAW file is pslibrary's, regenerated with an added f projector that was set by agreement with VASP.", "The gap in r²SCAN+rVV10 is typically 20 to 30% too narrow, by our tests."], "caution": "Some of these results are doubtful; see the notes after them.", "structure": {"cell": {"a": 4.256, "b": 18.779, "c": 13.309}, "sites": [["Ba", "4a", 0, 0.1175, 0], ["Ba", "4a", 0, 0.1329, 0.3686], ["Ho", "4a", 0, 0.2109, 0.6643], ["In", "4a", 0, 0.448, 0.2446], ["Se", "4a", 0, 0.0506, 0.6308], ["Se", "4a", 0, 0.2911, 0.0255], ["Se", "4a", 0, 0.3125, 0.3121], ["Se", "4a", 0, 0.356, 0.6815], ["Se", "4a", 0, 0.495, 0.9161]], "relaxed_in": "r²SCAN+rVV10", "starting_structure": "a calculated one from the Open Quantum Materials Database"}, "values": {"gap_slope_with_pressure_meV_per_GPa": -17.4, "gap_slope_with_log_volume_eV": 0.7, "least_direct_gap_slope_with_log_volume_eV": 0.7, "hydrostatic_bulk_modulus_GPa": 40.1}, "ground_state": {"method": "r²SCAN+rVV10", "program": "our DFT code", "energy_above_hull_meV_per_atom": 0, "band_gap_eV": 1.6, "magnetic_order_without_4f_moments": "none"}, "notes_on_the_results": {"notes": ["With 2% less and more volume (steps of 0.02 in ln V), and the shape and atoms relaxed, the pressure changes by +0.84 and −0.77 GPa, which is a bulk modulus of 40.1 GPa. Each 1% of volume changes a by 0.20%, b by 0.48% and c by 0.32%.", "The r²SCAN+rVV10 gap changes by −14 meV when squeezed and by +14 meV when stretched, so dE/d ln V is 0.70 eV and dE/dP is −17.4 meV per GPa.", "The gap stays direct, so the least direct gap has nearly the same slope.", "A slope of under 1 eV in the volume is within the method's error, so even its sign is unsure."]}, "run_times": {"this_property": ["Our DFT code, r²SCAN+rVV10 relaxation in a fixed cell, 6 runs (18 atoms, 80 k-points): from 32 s (3 steps) to 83 s (6 steps) on 16 vCPUs (AMD EPYC), summing to 6.0 min.", "Our DFT code, r²SCAN+rVV10 single point with band energies, 3 runs (18 atoms, 20 k-points, bands at 21 k-points): 12 to 16 s each on 16 vCPUs, summing to 44 s.", "Together these used 1.8 vCPU-hours."]}}